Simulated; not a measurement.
{"material": "amorphous SiO₂/largely crystalline HfO₂ with an oxide layer of 75% Nb and 25% Zr", "family": "dipole layers between amorphous silica and largely crystalline hafnia", "design": {"dopant": "Nb", "codopant": "Zr", "share": 25}, "added_cations_1e14_per_cm2": {"Nb": 5.44, "Zr": 1.81}, "method": "Learned potentials made this structure. NEP89 quenched the two films, and PET-MAD relaxed them, and then, with every mass set to 25 u, melted the middle of the stack at 5000 K, held it at 3200 K for 4.5 ps, cooled it to 1400 K in 9 ps and then to 100 K, and relaxed it. r²SCAN at 500 eV (PAW, Γ point, dipole correction) then relaxed it for up to 12 steps, towards 0.12 eV/Å. Atoms tagged 0 stayed where the potentials put them, and those tagged 2 moved as one body. The undoped stacks' and crystalline oxides' values were calculated beforehand in the DFT code, with the same PAW files. A threshold shift is the vacuum step of a blank, which is the same stack with a layer of HfO₂, less this stack's.", "check_against_measurements": "This method missed its check: for six elements, differences between mean shifts were 0.32 V off, where 0.25 was allowed and predicting no change gives 0.44. That supports a large change's direction, and not its size. The other quantities are unchecked. No measured shift was compared for Nb. No measured shift was compared for Zr.", "limits": "There is no silicon channel, gate metal or fixed charge, and the layer was put at the interface by hand. The potentials have no explicit long-range electrostatics. PET-MAD's energies favour large dipoles more than r²SCAN's do, so it probably exaggerates differences between layers. The slab's free faces can set its gap. The melt's height is fixed by an assumed volume for each oxide, which the added thickness mostly repeats.", "note": "This is one small glass. Its step scatters from glass to glass by 0.6 to 1.2 V, depending on the layer, so only the mean of many is a prediction. A state's shares are as the DFT code divides it among the atoms, and another division would give other shares.", "zero_of_the_shifts": "The blank only adds HfO₂ to HfO₂, which should shift nothing, yet its vacuum step lies 0.26 ± 0.05 V from that of the stack with no layer, for an unknown cause. So the zero of these shifts is unsure by about that much, and those from the blank were mostly more negative than the measured ones. This layer's mean shift is negative from the blank and positive from the stack with no layer, so the calculation doesn't show which way it moves a threshold.", "threshold_shift_of_all_cells_V": {"mean": -0.156, "standard_error": 0.06, "cells": 126, "mean_from_the_stack_with_no_layer": 0.112}, "r2SCAN": {"vacuum_step_hafnia_less_silica_eV": -0.833, "slab_gap_eV": 3.688, "highest_filled_state_shares": {"O": 0.95, "Si": 0.0, "Hf": 0.04, "Nb": 0.0, "Zr": 0.0}, "lowest_empty_state_shares": {"O": 0.32, "Si": 0.0, "Hf": 0.04, "Nb": 0.64, "Zr": 0.01}, "threshold_shift_V": 0.379, "largest_force_left_eV_per_angstrom": 0.097, "dopants": {"Nb": {"effective_coordination_number": 4.58, "oxygen_bond_angstrom": 1.912, "share_of_its_oxygens_on_Si": 0.23, "share_of_its_oxygens_on_Hf": 0.54}, "Zr": {"effective_coordination_number": 4.74, "oxygen_bond_angstrom": 2.059, "share_of_its_oxygens_on_Si": 0.27, "share_of_its_oxygens_on_Hf": 0.55}}, "Si_O_Si_bridges": 42, "oxygens_on_one_Si": 12, "O_O_bonds": 0}, "structure_from_the_learned_potentials": {"cell_angstrom": [10.5, 10.5, 30.0], "elements": "O O Si Si Si O O O Si O O Si O O Si O Si O Si Si O O O O O Si O Si O O O O Si O Si Si O O Si O O O O Si O O O O O O Si O O Si O O O O O O Si O Si O Si Si O O O Si Si O O O O O O O Hf O O Hf O Hf O Hf Hf O Hf O Hf Hf O O Hf O O O Hf O O O O O O Hf O O Hf O O Hf O O Hf O Hf O Hf O Hf Hf Hf O Hf O Hf O O O Hf O O O O O O O O O Hf O O Hf O O O O O O O O O O Nb Nb Nb Nb O O Nb O O Zr Nb O O O O Zr O", "tags": "111000111001100110111010000111100000001000100111101011110011111010111000221111211121221112211211222122211221112111112111122122111212121122111112111111111111111111111111111", "positions_angstrom": [[4.892, 8.505, 10.476], [8.653, 1.329, 10.771], [0.572, 6.322, 10.865], [5.177, 0.056, 6.943], [10.236, 8.836, 7.329], [8.065, 0.122, 8.642], [0.011, 2.598, 11.818], [0.758, 0.492, 10.488], [5.186, 0.426, 13.405], [1.141, 4.42, 7.723], [4.697, 5.555, 5.762], [9.791, 4.005, 12.063], [6.661, 1.162, 13.385], [2.021, 5.082, 5.358], [1.091, 3.98, 6.156], [1.758, 6.075, 11.934], [4.739, 8.202, 12.073], [6.965, 6.523, 6.906], [7.704, 0.178, 10.208], [4.908, 4.59, 9.644], [1.175, 6.476, 9.384], [5.476, 10.496, 8.506], [8.38, 7.065, 9.274], [4.266, 1.364, 6.544], [8.49, 2.088, 6.913], [3.159, 6.142, 5.888], [2.283, 10.496, 5.573], [4.941, 10.066, 9.96], [10.161, 4.998, 10.834], [2.528, 2.306, 10.502], [6.002, 5.448, 10.494], [9.384, 10.019, 6.533], [2.674, 8.983, 6.086], [4.204, 9.258, 6.664], [2.622, 1.268, 6.556], [8.585, 3.684, 6.57], [8.774, 4.814, 7.75], [2.877, 6.382, 7.476], [2.149, 0.928, 9.761], [6.706, 0.15, 6.337], [2.934, 7.616, 5.204], [1.292, 8.655, 6.918], [0.246, 4.507, 13.332], [8.154, 0.487, 7.064], [1.854, 2.555, 5.978], [8.205, 9.223, 10.737], [3.299, 4.907, 9.478], [5.424, 9.478, 12.763], [4.844, 3.274, 10.664], [9.471, 7.399, 7.136], [3.64, 2.685, 11.619], [7.084, 4.106, 5.979], [5.037, 8.494, 17.314], [10.096, 1.084, 11.49], [6.167, 0.362, 10.707], [9.792, 0.229, 12.81], [10.009, 3.853, 5.723], [5.543, 4.683, 8.126], [3.249, 8.232, 12.832], [10.215, 7.659, 11.106], [9.264, 8.293, 9.95], [2.87, 3.748, 12.598], [5.526, 7.015, 16.773], [2.164, 1.002, 8.116], [1.81, 4.881, 13.047], [2.068, 5.464, 8.539], [8.185, 4.105, 12.137], [3.391, 10.456, 10.155], [4.181, 1.459, 12.582], [8.352, 6.4, 7.769], [6.032, 5.204, 6.653], [10.206, 9.215, 8.91], [9.403, 3.423, 23.151], [1.897, 10.283, 22.532], [10.182, 1.907, 21.261], [5.318, 9.673, 20.282], [5.294, 6.789, 12.547], [4.947, 5.675, 17.564], [3.34, 8.684, 22.981], [7.803, 6.397, 13.369], [7.708, 4.509, 21.221], [9.066, 8.536, 19.192], [9.982, 8.767, 24.796], [5.984, 3.658, 22.058], [1.928, 1.688, 24.457], [3.109, 1.647, 22.794], [6.487, 2.748, 14.762], [4.847, 5.534, 21.571], [7.983, 1.154, 18.906], [4.157, 3.465, 22.947], [8.714, 1.504, 22.946], [0.709, 0.172, 20.817], [0.193, 8.741, 20.486], [6.838, 4.84, 23.691], [6.024, 0.275, 21.9], [5.009, 7.264, 19.521], [9.794, 7.117, 22.91], [7.24, 7.83, 24.722], [5.965, 6.704, 23.77], [4.12, 0.25, 18.044], [9.908, 10.258, 22.656], [1.532, 3.639, 22.657], [2.009, 8.735, 24.611], [6.749, 2.199, 23.053], [2.315, 5.091, 20.735], [0.654, 7.01, 24.371], [1.751, 6.899, 22.672], [2.255, 1.939, 21.001], [6.4, 7.861, 20.772], [1.525, 10.478, 17.048], [1.92, 5.114, 24.68], [3.749, 8.9, 19.148], [10.113, 6.676, 19.246], [9.514, 5.37, 15.795], [3.617, 1.653, 19.406], [7.797, 9.027, 14.737], [8.748, 5.327, 22.912], [9.994, 0.298, 19.017], [0.796, 3.478, 20.653], [4.998, 2.822, 16.024], [1.186, 6.957, 20.56], [3.051, 5.26, 22.972], [0.54, 3.472, 24.351], [4.242, 3.647, 19.046], [8.41, 8.626, 23.317], [9.924, 1.507, 24.639], [8.452, 0.297, 14.313], [7.722, 6.968, 19.464], [7.589, 1.255, 20.848], [7.407, 10.42, 23.315], [3.927, 5.629, 19.556], [9.944, 5.298, 24.692], [10.177, 5.194, 21.293], [5.424, 8.475, 22.534], [7.407, 6.923, 22.317], [2.987, 8.198, 21.069], [3.97, 6.85, 24.032], [4.336, 0.108, 23.219], [7.089, 6.905, 16.5], [7.975, 9.08, 21.008], [5.817, 3.709, 17.604], [7.419, 4.306, 18.719], [9.116, 2.225, 17.494], [0.716, 10.357, 24.245], [2.434, 10.353, 19.757], [5.798, 4.159, 13.447], [4.846, 1.836, 21.11], [2.382, 5.618, 14.384], [1.671, 2.338, 18.708], [0.623, 2.797, 16.117], [10.34, 8.035, 14.616], [10.09, 3.994, 19.091], [7.188, 1.026, 15.876], [8.717, 2.627, 14.437], [3.165, 7.312, 14.476], [8.757, 5.195, 19.658], [0.519, 1.472, 17.467], [6.646, 5.323, 12.33], [4.781, 0.16, 14.963], [7.34, 3.888, 16.188], [0.418, 9.098, 16.014], [9.978, 0.222, 15.69], [4.771, 6.964, 15.294], [8.481, 7.152, 15.049], [9.335, 3.564, 15.926], [9.83, 8.345, 17.258], [2.513, 7.025, 18.934], [6.148, 1.768, 18.278], [7.531, 9.845, 18.27], [5.72, 0.016, 16.793], [2.271, 8.298, 15.7]]}, "structure_after_r2SCAN": {"cell_angstrom": [10.5, 10.5, 30.0], "elements": "O O Si Si Si O O O Si O O Si O O Si O Si O Si Si O O O O O Si O Si O O O O Si O Si Si O O Si O O O O Si O O O O O O Si O O Si O O O O O O Si O Si O Si Si O O O Si Si O O O O O O O Hf O O Hf O Hf O Hf Hf O Hf O Hf Hf O O Hf O O O Hf O O O O O O Hf O O Hf O O Hf O O Hf O Hf O Hf O Hf Hf Hf O Hf O Hf O O O Hf O O O O O O O O O Hf O O Hf O O O O O O O O O O Nb Nb Nb Nb O O Nb O O Zr Nb O O O O Zr O", "tags": "111000111001100110111010000111100000001000100111101011110011111010111000221111211121221112211211222122211221112111112111122122111212121122111112111111111111111111111111111", "positions_angstrom": [[4.985, 8.721, 10.629], [8.727, 1.424, 10.71], [0.687, 6.455, 10.825], [5.177, 0.056, 6.943], [10.236, 8.836, 7.329], [8.065, 0.122, 8.642], [0.023, 2.735, 11.879], [0.796, 0.632, 10.471], [5.355, 0.816, 13.495], [1.141, 4.42, 7.723], [4.697, 5.555, 5.762], [9.923, 4.198, 12.081], [6.813, 1.579, 13.427], [2.021, 5.082, 5.358], [1.091, 3.98, 6.156], [1.882, 6.341, 11.908], [4.877, 8.52, 12.236], [6.965, 6.523, 6.906], [7.758, 0.261, 10.209], [4.926, 4.704, 9.652], [1.228, 6.581, 9.322], [5.476, 10.496, 8.506], [8.365, 7.087, 9.277], [4.266, 1.364, 6.544], [8.49, 2.088, 6.913], [3.159, 6.142, 5.888], [2.283, 10.496, 5.573], [4.994, 10.224, 10.004], [10.418, 5.045, 10.792], [2.57, 2.432, 10.529], [5.93, 5.66, 10.512], [9.384, 10.019, 6.533], [2.674, 8.983, 6.086], [4.204, 9.258, 6.664], [2.622, 1.268, 6.556], [8.585, 3.684, 6.57], [8.774, 4.814, 7.75], [2.877, 6.382, 7.476], [2.197, 1.053, 9.771], [6.706, 0.15, 6.337], [2.934, 7.616, 5.204], [1.292, 8.655, 6.918], [0.405, 4.733, 13.323], [8.154, 0.487, 7.064], [1.854, 2.555, 5.978], [8.218, 9.292, 10.747], [3.299, 4.946, 9.488], [5.53, 9.819, 12.928], [4.916, 3.381, 10.637], [9.471, 7.399, 7.136], [3.703, 2.875, 11.616], [7.084, 4.106, 5.979], [5.362, 9.101, 17.347], [10.148, 1.234, 11.474], [6.234, 0.547, 10.69], [9.851, 0.404, 12.807], [10.009, 3.853, 5.723], [5.543, 4.683, 8.126], [3.367, 8.531, 12.952], [10.214, 7.702, 11.094], [9.247, 8.328, 9.95], [2.983, 4.006, 12.558], [5.768, 7.609, 16.8], [2.164, 1.002, 8.116], [1.965, 5.165, 13.038], [2.068, 5.464, 8.539], [8.335, 4.481, 12.093], [3.449, 10.615, 10.194], [4.274, 1.715, 12.625], [8.352, 6.4, 7.769], [6.032, 5.204, 6.653], [10.206, 9.215, 8.91], [9.758, 4.174, 23.257], [2.252, 11.034, 22.638], [10.546, 2.653, 21.377], [5.657, 10.383, 20.382], [5.447, 7.104, 12.665], [5.222, 6.324, 17.682], [3.694, 9.435, 23.086], [7.951, 6.788, 13.308], [8.056, 5.24, 21.3], [9.406, 9.256, 19.33], [10.336, 9.518, 24.901], [6.344, 4.404, 22.188], [2.283, 2.44, 24.563], [3.464, 2.398, 22.9], [6.68, 3.206, 14.85], [5.221, 6.302, 21.689], [8.311, 1.857, 18.989], [4.512, 4.216, 23.052], [9.069, 2.255, 23.052], [1.058, 0.908, 20.92], [0.545, 9.471, 20.611], [7.193, 5.59, 23.797], [6.382, 0.998, 21.995], [5.358, 7.969, 19.607], [10.149, 7.868, 23.015], [7.595, 8.581, 24.828], [6.32, 7.454, 23.876], [4.446, 0.913, 18.151], [10.263, 11.009, 22.761], [1.887, 4.39, 22.763], [2.364, 9.486, 24.716], [7.118, 2.951, 23.161], [2.67, 5.83, 20.85], [1.009, 7.761, 24.476], [2.106, 7.65, 22.778], [2.612, 2.7, 21.081], [6.725, 8.579, 20.877], [1.762, 11.069, 17.065], [2.275, 5.865, 24.786], [4.071, 9.596, 19.276], [10.465, 7.39, 19.362], [9.728, 5.871, 15.672], [3.981, 2.364, 19.507], [7.906, 9.506, 14.775], [9.102, 6.078, 23.017], [10.33, 1.019, 19.134], [1.143, 4.228, 20.772], [5.246, 3.441, 16.154], [1.524, 7.684, 20.673], [3.406, 6.011, 23.077], [0.894, 4.223, 24.457], [4.598, 4.344, 19.172], [8.765, 9.378, 23.423], [10.278, 2.258, 24.744], [8.622, 0.746, 14.356], [8.07, 7.7, 19.58], [7.938, 1.991, 20.937], [7.762, 11.171, 23.42], [4.275, 6.337, 19.662], [10.299, 6.048, 24.798], [10.529, 5.936, 21.404], [5.779, 9.226, 22.639], [7.757, 7.669, 22.43], [3.346, 8.932, 21.183], [4.324, 7.601, 24.138], [4.69, 0.859, 23.324], [7.306, 7.386, 16.458], [8.301, 9.82, 21.125], [6.151, 4.378, 17.661], [7.778, 5.064, 18.73], [9.447, 2.863, 17.515], [1.07, 11.108, 24.35], [2.779, 11.077, 19.877], [5.967, 4.513, 13.432], [5.186, 2.542, 21.228], [2.53, 5.918, 14.375], [2.035, 2.987, 18.716], [0.906, 3.347, 16.089], [10.485, 8.543, 14.712], [10.434, 4.69, 19.212], [7.444, 1.571, 15.947], [8.905, 3.084, 14.392], [3.262, 7.642, 14.594], [9.094, 5.906, 19.735], [0.86, 2.111, 17.534], [6.774, 5.663, 12.294], [5.025, 0.725, 15.087], [7.618, 4.386, 16.19], [0.614, 9.662, 16.053], [10.181, 0.758, 15.669], [4.903, 7.449, 15.391], [8.631, 7.625, 14.946], [9.606, 4.065, 15.831], [10.097, 9.036, 17.401], [2.855, 7.753, 19.054], [6.482, 2.476, 18.388], [7.853, 10.541, 18.394], [6.005, 0.595, 16.908], [2.408, 8.701, 15.787]]}, "run_times": ["melt and quench of 2 cells with the learned potential PET-MAD, 64 runs (171 atoms): 4,089 to 6,558 s each on 4 vCPUs (AMD EPYC).", "r²SCAN relaxation, 128 runs (171 atoms): 105 to 1,025 s each on 16 vCPUs (AMD EPYC, Intel Xeon).", "HSE06 single point, 4 runs (171 atoms): 503 to 756 s each on 16 vCPUs (AMD EPYC)."]}